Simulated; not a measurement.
{"formula": "PrNiSi2", "space_group": "Cmcm", "property": "electric field gradients and quadrupole couplings", "method": {"name": "r²SCAN", "program": "our DFT code", "known_error": "In our tests on 74 crystals, 83 quadrupole couplings of various elements lay typically 10% from the measured ones, and within 25% four times in five, though small ones can be far off."}, "notes": ["The gradients are for atoms at rest. Vzz is the tensor's principal value of largest size. A coupling is the size of eQVzz/h, for the isotope's tabulated quadrupole moment Q (Stone, IAEA, INDC(NDS)-0833, 2021). A site's number counts its element's sites in the structure's order.", "The gradient at Ni is less sure than the known error says. In our repeats of gradients over 0.3 × 10²¹ V/m² that passed our other checks, our DFT code's and VASP's sizes differed by over a quarter at 17 of 48 sites of Ni and 12 of 44 of Ir, against 4% of all others.", "In our tests on five metals of lanthanides with 4f in the core, each relaxed in both codes, our DFT code's and VASP's gradients at atoms other than the lanthanide and Pt differed by up to a quarter, and small ones and their asymmetries by more.", "Any hyperfine field from the 4f moments of Pr is left out.", "The remaining notes are on the crystal's structure and ground state.", "Pr is calculated as trivalent, with its 4f electrons held in the core, so their moment and levels are left out. Its PAW file is pslibrary's, regenerated with an added f projector that was set by agreement with VASP."], "caution": "Some of these results are doubtful; see the notes after them.", "values": {"sites": {"Pr": {"Vzz_1e21_V_per_m2": null}, "Ni": {"Vzz_1e21_V_per_m2": -0.9, "asymmetry": 0.88, "Vzz_axis": "along c", "isotope": "61Ni", "quadrupole_coupling_size_MHz": 3.54, "highest_NQR_line_MHz": 1.99}, "Si1": {"Vzz_1e21_V_per_m2": 2.53, "asymmetry": 0.02}, "Si2": {"Vzz_1e21_V_per_m2": -3.7, "asymmetry": 0.42}}}, "structure": {"cell": {"a": 4.174, "b": 16.465, "c": 4.065}, "sites": [["Pr", "4c", 0, 0.107, 0.25], ["Ni", "4c", 0, 0.3179, 0.25], ["Si", "4c", 0, 0.4589, 0.25], ["Si", "4c", 0, 0.75, 0.25]], "relaxed_in": "r²SCAN", "starting_structure": "a calculated one from the Materials Project"}, "ground_state": {"method": "r²SCAN", "program": "our DFT code", "energy_above_hull_meV_per_atom": 0, "magnetic_order_without_4f_moments": "none"}, "notes_on_the_results": {"notes": ["In 10²¹ V/m², Vzz comes out as +4.31 (asymmetry 0.71) at Pr. That isn't given as a value, since the 4f electrons are frozen as a round shell, which leaves out their own gradient.", "By Löwdin's projections, Ni's d orbitals hold 8.87 electrons, and dxy + dx²−y² − (dxz + dyz)/2 − dz² is 0.00, with z along the axis of Vzz. These counts move charge from anions to cations, so they compare only between sites with like neighbours, and to about 0.03 electron. A positive imbalance makes Vzz more positive, but uneven p orbitals, which aren't counted, often outweigh it.", "At Si1 and Si2, a coarser mesh of k-points may change the gradient by up to a quarter, or by 0.04 × 10²¹ V/m² where it is small.", "Where the asymmetry is near 1, Vzz's sign and axis say little."]}, "run_times": {"this_property": ["Our DFT code, r²SCAN single point with electric field gradients, 2 runs (8 atoms): 9 s (1,404 k-points) and 20 s (2,750 k-points) on 16 vCPUs (AMD EPYC).", "Our DFT code, r²SCAN single point (8 atoms, 576 k-points): 26 s on 4 vCPUs (AMD EPYC).", "Together these used 9.5 vCPU-minutes."]}}